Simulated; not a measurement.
{"formula": "Mo2SeS3", "space_group": "P-6m2", "property": "electric field gradients and quadrupole couplings", "method": {"name": "r²SCAN+rVV10", "program": "dft", "known_error": "In our tests on 74 crystals, 83 quadrupole couplings of various elements lay typically 10% from the measured ones, and within 25% four times in five, though small ones can be far off."}, "notes": ["The gradients are for atoms at rest. Vzz is the tensor's principal value of largest size. A coupling is the size of eQVzz/h, for the isotope's tabulated quadrupole moment Q (Stone, IAEA, INDC(NDS)-0833, 2021). A site's number counts its element's sites in the structure's order."], "caution": "The crystal's structure or ground state is in some doubt; see the notes after the results.", "values": {"sites": {"Mo1": {"Vzz_1e21_V_per_m2": -8.17, "asymmetry": 0.0, "isotope": "95Mo", "quadrupole_coupling_size_MHz": 4.35, "highest_NQR_line_MHz": 1.3}, "Mo2": {"Vzz_1e21_V_per_m2": -5.37, "asymmetry": 0.0, "isotope": "95Mo", "quadrupole_coupling_size_MHz": 2.86, "highest_NQR_line_MHz": 0.857}, "Mo3": {"Vzz_1e21_V_per_m2": -8.16, "asymmetry": 0.0, "isotope": "95Mo", "quadrupole_coupling_size_MHz": 4.34, "highest_NQR_line_MHz": 1.3}, "Se": {"Vzz_1e21_V_per_m2": -9.65, "asymmetry": 0.0}, "S1": {"Vzz_1e21_V_per_m2": -5.67, "asymmetry": 0.0, "Vzz_axis": "along c", "isotope": "33S", "quadrupole_coupling_size_MHz": 9.52, "highest_NQR_line_MHz": 4.76}, "S2": {"Vzz_1e21_V_per_m2": -5.6, "asymmetry": 0.0, "Vzz_axis": "along c", "isotope": "33S", "quadrupole_coupling_size_MHz": 9.4, "highest_NQR_line_MHz": 4.7}, "S3": {"Vzz_1e21_V_per_m2": -5.67, "asymmetry": 0.0, "Vzz_axis": "along c", "isotope": "33S", "quadrupole_coupling_size_MHz": 9.52, "highest_NQR_line_MHz": 4.76}}}, "structure": {"cell": {"a": 3.204, "c": 25.206}, "sites": [["Mo", "1a", 0, 0, 0], ["Mo", "1b", 0, 0, 0.5], ["Mo", "2h", "1/3", "2/3", 0.2456], ["Se", "2h", "1/3", "2/3", 0.4328], ["S", "2g", 0, 0, 0.1843], ["S", "2g", 0, 0, 0.307], ["S", "2h", "1/3", "2/3", 0.0613]], "relaxed_in": "r²SCAN+rVV10", "starting_structure": "a calculated one from the Alexandria database"}, "ground_state": {"method": "r²SCAN+rVV10", "program": "dft", "energy_above_hull_meV_per_atom": 9, "magnetic_order": "none"}, "notes_on_the_results": {"notes": ["By Löwdin's projections, S1's p orbital along the axis of Vzz holds 1.55 electrons, and the two across it 1.39 each on average; S2's p orbital along the axis of Vzz holds 1.55 electrons, and the two across it 1.39 each on average; S3's p orbital along the axis of Vzz holds 1.55 electrons, and the two across it 1.39 each on average. These counts move charge from anions to cations, so they compare only between sites with like neighbours, and to about 0.03 electron. In our tests an imbalance of under 0.2 electron followed the gradient poorly.", "The remaining notes are on the crystal's structure and ground state.", "The crystal's relaxation began in space group P3m1 with 12 atoms in the primitive cell, and ended within 0.03 Å of the higher symmetry of space group P-6m2.", "At its size, the gap in r²SCAN+rVV10 is typically 20 to 40% too narrow, by our tests, and can be under half the real one."]}, "run_times": {"this_property": ["r²SCAN+rVV10 single point with electric field gradients (12 atoms, 288 k-points): 24 s on 4 vCPUs (AMD EPYC).", "r²SCAN+rVV10 single point (12 atoms, 288 k-points): 33 s on 4 vCPUs (AMD EPYC).", "Together these used 3.8 vCPU-minutes."]}}